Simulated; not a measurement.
{"formula": "C13H23BN2", "space_group": "P2_1", "property": "band gap under pressure", "method": {"name": "r²SCAN+rVV10, from cells of slightly less and more volume with the shape and atoms relaxed, at 0 K", "program": "dft", "known_error": "In our tests of r²SCAN on nine mostly stiff crystals without moments, the gap's dE/d ln V was on average 1.0 eV from the measured one and its dE/dP 7 meV per GPa, though a soft crystal's error per GPa can be many times that."}, "notes": ["Its molecules, chains or layers are only weakly bound to one another, so the modulus, and any slope per GPa, is rough.", "The remaining notes are on the crystal's structure and ground state.", "In a crystal of molecules, the gap in r²SCAN+rVV10 was typically 35 to 45% narrower than by G₀W₀ in our tests."], "caution": "Some of these results are doubtful; see the notes after them.", "values": {"gap_slope_with_pressure_meV_per_GPa": -20.6, "gap_slope_with_log_volume_eV": 0.26, "least_direct_gap_slope_with_log_volume_eV": 0.23, "hydrostatic_bulk_modulus_GPa": 12.8}, "structure": {"cell": {"a": 9.077, "b": 6.896, "c": 9.414, "beta": 101.15}, "sites": [["C", "2a", 0.0039, 0, 0.4308], ["C", "2a", 0.0826, 0.4557, 0.3619], ["C", "2a", 0.1242, 0.9985, 0.5409], ["C", "2a", 0.165, 0.951, 0.808], ["C", "2a", 0.1591, 0.5649, 0.1072], ["C", "2a", 0.2118, 0.468, 0.9788], ["C", "2a", 0.2509, 0.7516, 0.1551], ["C", "2a", 0.2716, 0.4672, 0.5944], ["C", "2a", 0.3513, 0.7374, 0.3051], ["C", "2a", 0.3576, 0.3637, 0.2831], ["C", "2a", 0.374, 0.3961, 0.016], ["C", "2a", 0.4045, 0.2681, 0.1507], ["C", "2a", 0.4481, 0.5539, 0.326], ["H", "2a", -0.0035, 0.0189, 0.316], ["H", "2a", 0.0422, 0.6081, 0.0674], ["H", "2a", 0.1056, 0.8665, 0.8764], ["H", "2a", 0.1146, 0.2515, 0.1871], ["H", "2a", 0.136, 0.3461, 0.9425], ["H", "2a", 0.1757, 0.8761, 0.1546], ["H", "2a", 0.2013, 0.5691, 0.8873], ["H", "2a", 0.2423, 0.0143, 0.5416], ["H", "2a", 0.1941, 0.0919, 0.8582], ["H", "2a", 0.2677, 0.8763, 0.7961], ["H", "2a", 0.2659, 0.4083, 0.7005], ["H", "2a", 0.2792, 0.7391, 0.3859], ["H", "2a", 0.321, 0.6122, 0.608], ["H", "2a", 0.3219, 0.7877, 0.0765], ["H", "2a", 0.3415, 0.3748, 0.5421], ["H", "2a", 0.3432, 0.1313, 0.1278], ["H", "2a", 0.3872, 0.258, 0.3715], ["H", "2a", 0.4037, 0.3177, 0.924], ["H", "2a", 0.4217, 0.8675, 0.3256], ["H", "2a", 0.4495, 0.5217, 0.0322], ["H", "2a", 0.4634, 0.0688, 0.7382], ["H", "2a", 0.4756, 0.7295, 0.8256], ["H", "2a", 0.5068, 0.5473, 0.4393], ["B", "2a", 0.1768, 0.4029, 0.2381], ["N", "2a", 0.0695, 0.9719, 0.6663], ["N", "2a", 0.121, 0.4742, 0.508]], "relaxed_in": "r²SCAN+rVV10", "starting_structure": "a measured one from the Crystallography Open Database"}, "ground_state": {"method": "r²SCAN+rVV10", "program": "dft", "energy_above_hull_meV_per_atom": 170, "band_gap_eV": 4.25, "magnetic_order": "none"}, "notes_on_the_results": {"notes": ["With 2% less and more volume (steps of 0.02 in ln V), and the shape and atoms relaxed, the pressure changes by +0.28 and −0.23 GPa, which is a bulk modulus of 12.8 GPa. Each 1% of volume changes a by 0.31%, b by 0.46% and c by 0.21%, and the angles too.", "The r²SCAN+rVV10 gap changes by −6 meV when squeezed and by +5 meV when stretched, so dE/d ln V is 0.26 eV and dE/dP is −20.6 meV per GPa.", "The least direct gap changes by −5 meV when squeezed and by +4 meV when stretched, so its dE/d ln V is 0.23 eV and its dE/dP is −18.1 meV per GPa.", "A slope of under 1 eV in the volume is within the method's error, so even its sign is unsure.", "The remaining notes are on the crystal's structure and ground state.", "Its volume ends 6% smaller than in the measured structure from which it began. The calculation leaves out thermal and zero-point expansion."]}, "run_times": {"this_property": ["r²SCAN+rVV10 relaxation in a fixed cell, 9 runs (78 atoms, 64 k-points): from 22 s (3 steps) to 3.6 min (8 steps) on 16 vCPUs, summing to 16 min.", "r²SCAN+rVV10 single point with band energies, 3 runs (78 atoms, 18 k-points): from 23 s (bands at 41 k-points) to 37 s (bands at 38 k-points) on 16 vCPUs (Intel Xeon), summing to 97 s.", "Together these used 4.6 vCPU-hours."]}}